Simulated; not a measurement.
{"material": "P2₁/c MoO₂(100) on I4/mmm WSi₂(001)", "family": "joints between two conductors", "design": {"substrate": "WSi2", "film": "MoO2", "fit": 1}, "method": "One abrupt interface between two stoichiometric slabs in vacuum, at 0 K, with the film strained to the substrate. Indices are on the axes of each space group's standard setting. Each crystal was relaxed beforehand in r²SCAN+rVV10 in VASP. The learned potential PET-MAD ranked its faces and endings, and with D3 chose the arrangement, and but for magnetic metals and some other magnets set the film's thinning and inner displacements and each slab's far face, which DFT holds as they are. r²SCAN+rVV10 in our DFT code (PAW, 480 eV, dipole correction) relaxed up to 6 Å on each side of the interface, and the same atoms of each slab alone, for up to three pairs of endings. The values are those of the pair with the highest work of separation less the cost of its two cuts, which is the potential's less what the bare slabs gain in DFT.", "check_against_measurements": {"summary": "The works were compared with published values for 30 pairs. The 6 pairs of solid elements, whose values rest on estimated surface energies, were 0.27 J/m² off (root mean square), but the 24 of a metal on a carbide, nitride or boride, mostly measured as liquid drops and then raised by 28% (the median by which the solid metals' calculated surface energies exceed their liquids' measured surface tensions), were 1.3 J/m² too high on average, and their differences hardly beat predicting none (1.15 against 1.26 J/m²). The work functions of 41 faces, nearly all of elements, were 0.31 eV off, and 0.11 eV too low on average. Works between other compounds, and the distance, are unchecked. About a fifth of the library was added after this comparison: most of its magnets, ordered alloys and semimetals, every crystal of over 24 atoms, and those with Pr, Nd or a noble gas.", "properties": {"work of separation": {"bar": "missed, with an error in a change of 1.18 J/m², against a bar of 0.45 and 1.44 for predicting no change", "least_change_taken_as_resolved": "1.45 J/m²"}, "contact potential": {"bar": "missed, with an error in a change of 0.41 eV, against a bar of 0.30 and 0.82 for predicting no change", "least_change_taken_as_resolved": "0.45 eV"}}}, "warnings": ["MoO₂ is taken to have no magnetic order, and so has no spin here, whether or not r²SCAN would give it a moment.", "Nothing tests how far the two crystals would react in time, or whether this interface could be grown. Other faces, endings or oxygen contents can give very different values."], "substrate": {"formula": "WSi2", "space_group": "I4/mmm", "lattice_lengths_A": [3.204, 3.204, 7.795], "face": "(001)", "cells_in_the_ending": 1, "outer_planes_before_relaxing": "Si, W at 1.3 Å, Si at 2.6 Å", "on_the_relaxed_bare_face": "each element's outermost atom lies at a depth of 0.0 Å for Si and 1.2 Å for W", "bare_work_function_eV": 4.61}, "film": {"formula": "MoO2", "space_group": "P2_1/c", "lattice_lengths_A": [5.534, 4.865, 5.636], "face": "(100)", "cells_in_the_ending": 1, "outer_planes_before_relaxing": "O₂, Mo₂ at 0.8 Å, O₂ at 1.3 Å, O₂ at 2.4 Å", "on_the_relaxed_bare_face": "each element's outermost atom lies at a depth of 0.0 Å for O and 0.8 Å for Mo", "note": "The lattice lengths are the unstrained crystal's, and the bare levels the strained film's.", "bare_work_function_eV": 4.4}, "fit": "3 cells of MoO₂(100) on 8 of WSi₂(001), with [011] along [120], in 82.1 Å² and 180 atoms; the film is strained by +4.6% and −4.6% in the plane and +0.5% along its normal", "values": {"work_of_separation_J_per_m2": 2.29, "shortest_distance_across_A": 1.68, "contact_potential_eV": -0.21}, "standard_errors": {}, "definitions": {"work_of_separation_J_per_m2": "The energy to part the interface into two relaxed slabs, with the film still strained.", "shortest_distance_across_A": "The shortest distance between an atom of the substrate and one of the film.", "contact_potential_eV": "The film's work function less the substrate's, on the bare faces that join."}, "search": ["the learned potential PET-MAD, with D3's dispersion, relaxed 32 placings, and has a work of separation of 2.02 J/m² for this one", "WSi₂ ends, before relaxing and in one cell of its face, in Si, W at 1.3 Å, Si at 2.6 Å", "MoO₂ ends, before relaxing and in one cell of its face, in O₂, Mo₂ at 0.8 Å, O₂ at 1.3 Å, O₂ at 2.4 Å"], "other_endings": [], "bonding": "shortest distance across 1.68 Å (O–Si, the film's atom first); contacts within 1.17 times their covalent radii and 0.7 Å of both atoms' shortest: O–Si 6.1 per nm² at 1.68–1.71 Å, Mo–Si 3.7 per nm² at 2.55–2.76 Å, Mo–W 1.2 per nm² at 3.69 Å", "structure": {"cell_A": [[3.204, 6.407, 0.0], [-9.611, 6.407, 0.0], [0.0, 0.0, 40.32]], "symbols": "Si W Si Si W Si Si W Si Si W Si Si W Si Si W Si Si W Si Si W Si Si W Si Si W Si Si W Si Si W Si Si W Si Si W Si Si W Si Si W Si Si W Si Si W Si Si W Si Si W Si Si W Si Si W Si Si W Si Si W Si O O Mo Mo O O O O Mo Mo O O O O Mo Mo O O O O Mo Mo O O O O Mo Mo O O O O Mo Mo O O O O Mo Mo O O O O Mo Mo O O O O Mo Mo O O O O Mo Mo O O O O Mo Mo O O O O Mo Mo O O O O Mo Mo O O O O Mo Mo O O O O Mo Mo O O O O Mo Mo O O O O Mo Mo O O O O Mo Mo O O", "substrate_atoms": 72, "positions_from_the_learned_potential_A": [[-4.8, 8.01, 7.41], [-6.4, 6.41, 8.69], [-4.8, 8.01, 9.94], [-6.41, 6.41, 11.25], [-4.81, 8.01, 12.54], [-6.4, 6.4, 13.85], [-4.79, 8.02, 15.15], [-6.4, 6.41, 16.45], [-4.88, 8.11, 17.69], [-4.8, 11.21, 7.41], [-6.4, 9.61, 8.69], [-4.8, 11.21, 9.94], [-6.41, 9.61, 11.25], [-4.81, 11.21, 12.54], [-6.41, 9.61, 13.83], [-4.8, 11.2, 15.16], [-6.45, 9.61, 16.34], [-4.9, 11.28, 17.75], [-1.6, 4.8, 7.41], [-3.2, 3.2, 8.69], [-1.6, 4.8, 9.94], [-3.2, 3.2, 11.25], [-1.6, 4.81, 12.54], [-3.2, 3.21, 13.84], [-1.61, 4.8, 15.15], [-3.16, 3.22, 16.44], [-1.45, 4.9, 17.76], [-1.6, 8.01, 7.41], [-3.2, 6.41, 8.69], [-1.6, 8.01, 9.94], [-3.2, 6.41, 11.25], [-1.6, 8.01, 12.54], [-3.19, 6.42, 13.85], [-1.58, 8.04, 15.17], [-3.15, 6.48, 16.48], [-1.48, 8.04, 17.79], [-4.8, 4.8, 7.41], [-3.2, 9.61, 8.69], [-4.8, 4.8, 9.94], [-3.2, 9.61, 11.25], [-4.81, 4.81, 12.54], [-3.19, 9.62, 13.85], [-4.77, 4.83, 15.16], [-3.18, 9.65, 16.41], [-4.68, 4.9, 17.72], [-8.0, 8.01, 7.41], [-9.61, 6.41, 8.69], [-8.01, 8.01, 9.94], [-6.41, 12.81, 11.25], [-8.01, 8.01, 12.54], [-6.41, 12.8, 13.82], [-8.03, 7.99, 15.14], [-6.43, 12.76, 16.33], [-8.12, 7.92, 17.74], [1.61, 4.8, 7.41], [0.0, 3.2, 8.69], [1.61, 4.8, 9.94], [0.0, 3.2, 11.25], [1.6, 4.81, 12.54], [-0.0, 3.2, 13.84], [1.57, 4.78, 15.13], [-0.04, 3.15, 16.44], [1.58, 4.73, 17.72], [-1.6, 1.6, 7.41], [0.0, 6.41, 8.69], [-1.6, 1.6, 9.94], [0.0, 6.41, 11.25], [-1.6, 1.6, 12.54], [-0.0, 6.41, 13.82], [-1.6, 1.6, 15.12], [-0.0, 6.4, 16.31], [-1.65, 1.35, 17.71], [-0.62, 8.02, 32.91], [-1.21, 2.81, 32.72], [-1.68, 6.58, 32.06], [-3.09, 3.06, 32.01], [-5.03, 3.67, 31.54], [-2.48, 4.86, 31.54], [-2.34, 2.39, 30.4], [-1.67, 7.57, 30.43], [-2.59, 5.94, 29.84], [-4.28, 2.9, 29.85], [-3.79, 4.57, 28.99], [-3.04, 9.52, 29.13], [-0.97, 2.64, 28.11], [-0.68, 8.41, 28.01], [1.01, 7.66, 27.26], [-2.68, 8.62, 27.25], [-2.46, 4.75, 26.7], [-5.31, 3.94, 26.7], [-1.84, 7.9, 25.61], [-2.19, 2.3, 25.6], [-5.32, 5.0, 25.04], [-1.63, 4.03, 25.04], [-3.34, 10.01, 24.19], [-3.64, 4.23, 24.28], [-0.51, 8.05, 23.28], [-1.3, 3.13, 23.19], [-1.66, 6.59, 22.43], [-3.3, 3.33, 22.44], [-5.19, 3.77, 21.9], [-2.69, 5.04, 21.84], [-2.43, 2.7, 20.72], [-1.76, 7.67, 20.8], [-2.83, 6.16, 20.24], [-4.45, 3.0, 20.2], [-4.15, 4.8, 19.32], [-3.1, 9.7, 19.69], [-5.96, 5.88, 32.91], [-3.35, 7.08, 32.72], [-3.82, 10.85, 32.06], [-5.22, 7.33, 32.01], [-7.17, 7.94, 31.54], [-4.61, 9.13, 31.54], [-4.47, 6.66, 30.4], [-7.01, 5.44, 30.43], [-4.72, 10.21, 29.84], [-6.42, 7.17, 29.85], [-5.93, 8.84, 28.99], [-8.38, 7.39, 29.13], [-3.1, 6.92, 28.11], [-6.02, 6.27, 28.01], [-4.33, 5.52, 27.26], [-8.02, 6.49, 27.25], [-4.6, 9.02, 26.7], [-7.45, 8.21, 26.7], [-7.18, 5.76, 25.61], [-4.33, 6.58, 25.6], [-7.45, 9.27, 25.04], [-3.77, 8.3, 25.04], [-8.68, 7.88, 24.19], [-5.78, 8.51, 24.32], [-5.83, 5.92, 23.31], [-3.37, 7.38, 23.21], [-3.82, 10.94, 22.44], [-5.34, 7.64, 22.53], [-7.27, 8.11, 21.9], [-4.79, 9.36, 21.94], [-4.56, 6.84, 20.86], [-7.11, 5.65, 20.74], [-4.75, 10.38, 20.17], [-6.46, 7.37, 20.38], [-5.43, 8.6, 19.23], [-8.28, 7.91, 19.42], [1.51, 3.75, 32.91], [-5.48, 11.35, 32.72], [0.45, 2.31, 32.06], [2.25, 5.19, 32.01], [0.31, 5.81, 31.54], [-0.34, 0.59, 31.54], [-6.61, 10.94, 30.4], [0.47, 3.3, 30.43], [-0.45, 1.67, 29.84], [1.06, 5.04, 29.85], [1.55, 6.7, 28.99], [-0.9, 5.25, 29.13], [-5.24, 11.19, 28.11], [1.46, 4.14, 28.01], [-6.46, 9.79, 27.26], [-0.54, 4.35, 27.25], [-0.33, 0.48, 26.7], [0.03, 6.07, 26.7], [0.3, 3.63, 25.61], [-6.46, 10.85, 25.6], [0.02, 7.13, 25.04], [-9.11, 6.17, 25.04], [-1.16, 5.71, 24.19], [1.72, 6.4, 24.25], [1.66, 3.84, 23.27], [-5.52, 11.72, 23.15], [0.42, 2.47, 22.47], [2.14, 5.55, 22.4], [0.18, 5.99, 21.84], [-0.47, 0.85, 21.74], [-6.69, 11.16, 20.65], [0.44, 3.61, 20.86], [-0.61, 2.12, 20.29], [1.07, 5.27, 20.21], [1.54, 7.1, 19.3], [-1.2, 5.2, 19.4]], "relaxed_positions_A": [[-4.8, 8.01, 7.41], [-6.4, 6.41, 8.69], [-4.8, 8.01, 9.94], [-6.41, 6.41, 11.25], [-4.81, 8.01, 12.54], [-6.41, 6.41, 13.84], [-4.77, 8.03, 15.16], [-6.38, 6.44, 16.49], [-4.81, 8.09, 17.69], [-4.8, 11.21, 7.41], [-6.4, 9.61, 8.69], [-4.8, 11.21, 9.94], [-6.41, 9.61, 11.25], [-4.81, 11.21, 12.54], [-6.41, 9.61, 13.83], [-4.8, 11.19, 15.17], [-6.47, 9.57, 16.37], [-4.86, 11.35, 17.73], [-1.6, 4.8, 7.41], [-3.2, 3.2, 8.69], [-1.6, 4.8, 9.94], [-3.2, 3.2, 11.25], [-1.6, 4.81, 12.54], [-3.21, 3.21, 13.83], [-1.62, 4.82, 15.15], [-3.18, 3.24, 16.45], [-1.41, 4.98, 17.76], [-1.6, 8.01, 7.41], [-3.2, 6.41, 8.69], [-1.6, 8.01, 9.94], [-3.2, 6.41, 11.25], [-1.6, 8.01, 12.54], [-3.19, 6.43, 13.85], [-1.57, 8.05, 15.18], [-3.12, 6.52, 16.53], [-1.42, 7.98, 17.8], [-4.8, 4.8, 7.41], [-3.2, 9.61, 8.69], [-4.8, 4.8, 9.94], [-3.2, 9.61, 11.25], [-4.81, 4.81, 12.54], [-3.19, 9.63, 13.85], [-4.76, 4.85, 15.18], [-3.19, 9.67, 16.41], [-4.68, 4.96, 17.73], [-8.0, 8.01, 7.41], [-9.61, 6.41, 8.69], [-8.01, 8.01, 9.94], [-6.41, 12.81, 11.25], [-8.01, 8.01, 12.54], [-6.41, 12.8, 13.81], [-8.04, 7.99, 15.14], [-6.45, 12.75, 16.31], [-8.18, 7.86, 17.73], [1.61, 4.8, 7.41], [0.0, 3.2, 8.69], [1.61, 4.8, 9.94], [0.0, 3.2, 11.25], [1.6, 4.81, 12.54], [-0.01, 3.19, 13.83], [1.57, 4.74, 15.13], [-0.1, 3.12, 16.51], [1.55, 4.69, 17.72], [-1.6, 1.6, 7.41], [0.0, 6.41, 8.69], [-1.6, 1.6, 9.94], [0.0, 6.41, 11.25], [-1.6, 1.6, 12.54], [-0.01, 6.4, 13.8], [-1.61, 1.59, 15.11], [0.03, 6.38, 16.29], [-1.66, 1.33, 17.68], [-0.64, 8.01, 32.83], [-1.23, 2.8, 32.65], [-1.7, 6.57, 31.99], [-3.1, 3.04, 31.93], [-5.05, 3.66, 31.47], [-2.5, 4.85, 31.46], [-2.36, 2.38, 30.32], [-1.69, 7.56, 30.36], [-2.61, 5.93, 29.77], [-4.3, 2.89, 29.78], [-3.81, 4.56, 28.92], [-3.06, 9.51, 29.05], [-0.99, 2.63, 28.04], [-0.7, 8.4, 27.94], [0.99, 7.64, 27.18], [-2.7, 8.61, 27.18], [-2.48, 4.74, 26.62], [-5.33, 3.93, 26.63], [-1.86, 7.89, 25.53], [-2.21, 2.29, 25.52], [-5.33, 4.98, 24.97], [-1.65, 4.02, 24.97], [-3.37, 10.0, 24.15], [-3.66, 4.22, 24.22], [-0.53, 8.05, 23.21], [-1.31, 3.15, 23.12], [-1.7, 6.61, 22.38], [-3.32, 3.35, 22.36], [-5.22, 3.76, 21.83], [-2.73, 5.06, 21.78], [-2.45, 2.67, 20.68], [-1.79, 7.72, 20.8], [-2.84, 6.2, 20.2], [-4.45, 3.01, 20.16], [-4.09, 4.79, 19.32], [-3.12, 9.76, 19.51], [-5.98, 5.87, 32.83], [-3.36, 7.07, 32.65], [-3.84, 10.84, 31.99], [-5.24, 7.32, 31.93], [-7.18, 7.93, 31.47], [-4.63, 9.12, 31.46], [-4.49, 6.65, 30.32], [-7.03, 5.42, 30.36], [-4.74, 10.2, 29.77], [-6.44, 7.16, 29.78], [-5.95, 8.83, 28.92], [-8.4, 7.38, 29.05], [-3.12, 6.9, 28.04], [-6.04, 6.26, 27.94], [-4.35, 5.51, 27.18], [-8.04, 6.47, 27.18], [-4.62, 9.01, 26.62], [-7.47, 8.2, 26.63], [-7.2, 5.75, 25.53], [-4.35, 6.56, 25.52], [-7.47, 9.26, 24.97], [-3.78, 8.29, 24.97], [-8.7, 7.88, 24.14], [-5.78, 8.5, 24.25], [-5.85, 5.91, 23.22], [-3.41, 7.39, 23.14], [-3.84, 10.92, 22.38], [-5.38, 7.64, 22.44], [-7.3, 8.11, 21.85], [-4.79, 9.34, 21.82], [-4.57, 6.86, 20.78], [-7.13, 5.66, 20.74], [-4.78, 10.42, 20.13], [-6.49, 7.36, 20.31], [-5.49, 8.65, 19.15], [-8.33, 7.88, 19.4], [1.5, 3.74, 32.83], [-5.5, 11.34, 32.65], [0.43, 2.3, 31.99], [2.24, 5.18, 31.93], [0.29, 5.79, 31.47], [-0.36, 0.58, 31.46], [-6.63, 10.92, 30.32], [0.45, 3.29, 30.36], [-0.47, 1.66, 29.77], [1.04, 5.03, 29.78], [1.53, 6.69, 28.92], [-0.92, 5.24, 29.05], [-5.26, 11.18, 28.04], [1.44, 4.12, 27.94], [-6.48, 9.78, 27.18], [-0.56, 4.34, 27.18], [-0.35, 0.46, 26.62], [0.01, 6.06, 26.63], [0.28, 3.61, 25.53], [-6.48, 10.84, 25.52], [0.0, 7.12, 24.97], [-9.12, 6.16, 24.97], [-1.2, 5.72, 24.15], [1.71, 6.39, 24.19], [1.64, 3.83, 23.2], [-5.55, 11.71, 23.1], [0.4, 2.47, 22.42], [2.11, 5.55, 22.33], [0.15, 6.0, 21.79], [-0.5, 0.86, 21.71], [-6.67, 11.15, 20.61], [0.42, 3.62, 20.83], [-0.62, 2.12, 20.23], [1.05, 5.25, 20.16], [1.6, 7.09, 19.26], [-1.18, 5.26, 19.4]], "largest_force_eV_per_A": 0.045}, "run_times": ["structure search with the learned potential PET-MAD and D3 (180 atoms): 390 s on 16 vCPUs (AMD EPYC).", "r²SCAN+rVV10 relaxation of a slab in our DFT code, 3 runs (72 to 180 atoms): 72 to 939 s each on 16 vCPUs (Intel Xeon).", "r²SCAN+rVV10 single point of a slab in our DFT code (180 atoms): 488 s on 60 vCPUs (Intel Xeon).", "r²SCAN+rVV10 single point of a slab in our DFT code, 2 runs (72 to 108 atoms): 140 to 497 s each on 16 vCPUs (Intel Xeon)."]}